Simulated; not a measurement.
{"formula": "MgCrF4", "space_group": "C2/c", "property": "lattice thermal conductivity", "of": {"temperature_K": 600}, "method": {"name": "the phonons' Boltzmann equation with three-phonon, four-phonon and isotope scattering but none by spins, and wave-like tunnelling between branches, on forces from r²SCAN+U", "program": "The DFT code, phono3py 4.13 and FourPhonon 1.3, with our own scripts for the force constants", "known_error": "In our test of r²SCAN near 300 K on 7 crystals with such strongly damped phonons, it was typically a factor of 1.4 from the measured value, and mostly too low. None of those was a metal or a magnet, or held hydrogen."}, "notes": ["The crystal is taken as perfectly ordered, and any mixing of its elements on one kind of site, as in a solid solution, would usually lower the conductivity, and greatly if their masses differ widely.", "The conductivity is a mean over directions, for the perfect lattice as it is at 0 K, whether or not that survives to this temperature.", "The force constants were fitted to the forces in 118 randomly displaced supercells, with Born charges found by perturbation theory with PBEsol+U, on the crystal as relaxed in that, with a U of 2.8 eV on Cr.", "The forces are those of the ferromagnetic state that was calculated, at 0 K. Heat that the spins carry is left out, and so is their scattering of phonons. That scattering would lower the lattice's part, above all where the spins are disordered. In our test at 300 K, MnF₂, MnO and MnTe, and NiO and Fe₂O₃ with a U, came out at 0.7 to 1.4 times their measured conductivities, but Cr₂O₃ at 3.4 times.", "The strongest bonds set the cubic forces' share, which says little of a loosely held atom.", "The carriers' medians are weighted by the heat that each mode carries, and that of the free path needn't be the product of the other two. These medians follow whichever modes still carry the heat, so more scattering can raise them.", "The carriers' speed along a direction is only its part that way, and the figures that name no direction are of the mean.", "Branches are counted from the lowest at each wavevector.", "The phonons' mesh has 810 wavevectors, and a listed mode's share of the heat is that of all its equivalent wavevectors together. The modes nearest Γ also stand for the longer waves that the mesh misses, so their shares, and those of the lowest frequencies, depend on the mesh. The four-phonon rates are sampled at random, so the lifetime and share of a mode that is scattered mostly that way can be far off.", "Tunnelling between branches is in the conductivity, and is left out of the shares of the heat and of the medians.", "An element's sites are numbered in the order in which the structure lists them.", "The heat capacity and the diffusivity too are the vibrations' alone.", "Wavevectors q are in the reciprocal axes of the conventional cell.", "The remaining notes are on the crystal's structure and ground state.", "In our tests on five chlorides and bromides, the gap in r²SCAN with a U was up to 1.5 eV too narrow. We have tested no fluoride, whose gap may be several eV too narrow.", "r²SCAN+U can choose the wrong magnetic order, or give one to a crystal that really has none."], "caution": "Some of these results are doubtful; see the notes after them.", "structure": {"cell": {"a": 11.004, "b": 5.626, "c": 4.952, "beta": 112.22}, "sites": [["Mg", "4e", 0, 0.1778, 0.25], ["Cr", "4c", 0.25, 0.25, 0], ["F", "8f", 0.1031, 0.1044, 0.6683], ["F", "8f", 0.1324, 0.3711, 0.1885]], "relaxed_in": "r²SCAN+U (U = 1 eV on Cr)", "starting_structure": "a calculated one from the Alexandria database"}, "values": {"conductivity_W_per_m_K": 2.4, "conductivity_by_axis_W_per_m_K": {"a": 3.1, "b": 1.3, "c": 3.1}, "principal_conductivities_W_per_m_K": [1.3, 2.8, 3.2], "isotopically_pure_conductivity_W_per_m_K": 2.4, "conductivity_in_100_nm_grains_W_per_m_K": 2.2, "conductivity_by_axis_within_one_100_nm_grain_W_per_m_K": {"a": 2.8, "b": 1.2, "c": 2.8}, "frequency_below_which_heat_is_carried_in_100_nm_grains_cm-1": {"50%": 86, "90%": 357}, "percent_of_heat_by_the_lowest_three_branches_in_100_nm_grains": 58, "lattice_thermal_diffusivity_mm2_per_s": 0.73, "isochoric_heat_capacity_MJ_per_m3_K": 3.33, "heat_carriers": {"median_free_path_nm": 4.8, "median_speed_km_per_s": 2.6, "median_lifetime_ps": 1.7, "percent_of_heat_capacity_that_carries_half_the_heat": 1.2}, "heat_carriers_along_the_best_direction": {"median_speed_km_per_s": 2.2, "median_lifetime_ps": 1.5, "percent_of_heat_capacity_that_carries_half_the_heat": 0.89}, "heat_carriers_along_the_worst_direction": {"median_speed_km_per_s": 1.6, "median_lifetime_ps": 1.8, "percent_of_heat_capacity_that_carries_half_the_heat": 0.65}, "frequency_below_which_heat_is_carried_cm-1": {"50%": 74, "90%": 334}, "percent_of_heat_by_frequency_cm-1": {"0 to 50": 31, "50 to 100": 31, "100 to 150": 11, "150 to 200": 8, "200 to 250": 5, "250 to 300": 3, "300 to 350": 2, "350 to 400": 3, "400 to 450": 2, "over 450": 5}, "percent_of_heat_by_branch": {"1": 15, "2": 26, "3": 23, "4": 3, "5": 2, "6": 2, "7 to 36": 30}, "modes_that_carry_the_most_heat": [{"branch": 3, "at": "q = (1/5, 0, 0)", "equivalent_wavevectors": 2, "frequency_cm-1": 45, "speed_km_per_s": 6.8, "lifetime_ps": 10, "percent_of_heat": 3.3}, {"branch": 2, "at": "q = (0, 0, 1/9)", "equivalent_wavevectors": 2, "frequency_cm-1": 31, "speed_km_per_s": 4.1, "lifetime_ps": 18, "percent_of_heat": 2.5}, {"branch": 3, "at": "q = (1/5, 0, −1/9)", "equivalent_wavevectors": 2, "frequency_cm-1": 54, "speed_km_per_s": 6.3, "lifetime_ps": 6.5, "percent_of_heat": 2.2}, {"branch": 3, "at": "q = (1/5, 1/9, 0)", "equivalent_wavevectors": 4, "frequency_cm-1": 50, "speed_km_per_s": 5.8, "lifetime_ps": 4.6, "percent_of_heat": 1.9}, {"branch": 3, "at": "q = (0, 0, 1/9)", "equivalent_wavevectors": 2, "frequency_cm-1": 51, "speed_km_per_s": 6.1, "lifetime_ps": 5.7, "percent_of_heat": 1.8}, {"branch": 2, "at": "q = (0, 1/9, 1/9)", "equivalent_wavevectors": 4, "frequency_cm-1": 35, "speed_km_per_s": 3.6, "lifetime_ps": 9.6, "percent_of_heat": 1.7}, {"branch": 3, "at": "q = (1/5, 1/9, −1/9)", "equivalent_wavevectors": 4, "frequency_cm-1": 59, "speed_km_per_s": 5.7, "lifetime_ps": 3.8, "percent_of_heat": 1.7}, {"branch": 2, "at": "q = (1/5, 0, −1/9)", "equivalent_wavevectors": 2, "frequency_cm-1": 29, "speed_km_per_s": 3.7, "lifetime_ps": 14, "percent_of_heat": 1.6}], "heat_capacity_weighted_anharmonic_linewidth_percent_of_frequency": 6.0, "cubic_forces_at_classical_thermal_displacements_percent_of_harmonic": 28, "four_phonon_percent_of_heat_carrying_phonons_scattering": 22, "tunnelling_percent_of_conductivity": 30}, "ground_state": {"method": "r²SCAN+U", "program": "dft", "energy_above_hull_meV_per_atom": 40, "magnetic_order": "ferromagnetic", "kind_of_order_is_decided_in_this_method": false}, "notes_on_the_results": {"notes": ["The direction of the lowest principal value lies along b.", "The conductivity would be 23% higher without four-phonon scattering, and unchanged in the relaxation-time approximation.", "Our own correction for the longest sound waves, which phono3py's mesh samples poorly, gives 9% of the conductivity.", "The grains' walls are taken to scatter every phonon. The conductivity in grains includes 0.72 W/(m K) of tunnelling, which was calculated again with the walls' scattering added to the modes' widths. The values by axis within one grain include tunnelling.", "Tunnelling isn't calculated again for the mean values without four-phonon scattering and with one isotope of each element, but is held at 0.72 W/(m K).", "By the fitted force constants, the lowest optical mode at Γ is 109 cm⁻¹, with 52% of its kinetic energy on Cr, 37% on F (27% on F2) and 11% on Mg; and the lowest mode of the waves that double the cell, at the zone-boundary point q = (1, 0, 0), is 46 cm⁻¹, with 51% of its kinetic energy on Cr and 47% on F (28% on F2 and 19% on F1). A mode can be low because its atoms are heavy, so these shares needn't show which atom is held most loosely.", "At 600 K its phonons are strongly damped. Heat then also shifts their frequencies, which is left out, and can change the value by a third or more.", "A separate calculation of its harmonic spectrum, by frozen waves, found no imaginary mode at its own wavevectors.", "The remaining notes are on the crystal's structure and ground state.", "Learned potentials relaxed some other structures of this formula and put them higher, and DFT didn't calculate them, so one may still be lower.", "The lowest calculated mixture of competing phases rests on the fitted energy of Cr, with which that metal's compounds are usually off by 0.1 eV for each of its atoms, and seldom by over 0.3. Alloys and other metal-rich compounds of Cr are left out in r²SCAN+U, and one of them might lower the mixture.", "The magnetic order is undecided, since the lowest states are too close to rank with confidence.", "The gap depends on the order: in r²SCAN+U and on the same k-points, another state, with opposed spins and no net moment, has a gap that is 0.11 eV wider."]}, "run_times": {"this_property": ["Drawing of randomly displaced supercells: 2 s on 4 vCPUs (AMD EPYC).", "r²SCAN+U single point, 100 runs (spin-polarised): from 9 s (60 atoms, 4 k-points) to 35 s (60 atoms, 6 k-points) on 16 vCPUs, summing to 27 min.", "r²SCAN+U single point, 22 runs (spin-polarised): from 22 s (36 atoms, 6 k-points) to 36 s (36 atoms, 2×2×2 k-mesh) on 4 vCPUs, summing to 11 min.", "PBEsol+U single point, 4 runs (12 atoms, spin-polarised): from 7 s (48 k-points, light settings) to 9 s (60 k-points) on 4 vCPUs (Intel Xeon), summing to 32 s.", "PBEsol+U single point (12 atoms, 300 k-points, spin-polarised): 9 s on 16 vCPUs (AMD EPYC).", "PBEsol+U search for the lowest filling of the orbitals, 2 runs (12 atoms, 24 k-points, spin-polarised, light settings): 6 to 10 s each on 4 vCPUs (Intel Xeon).", "PBEsol+U relaxation (12 atoms, 60 k-points, spin-polarised, 6 steps): 16 s on 4 vCPUs (Intel Xeon).", "PBEsol+U single point with band energies, 3 runs (12 atoms, 300 k-points, spin-polarised): from 10 s (bands at 19 k-points) to 13 s (bands at 115 k-points) on 16 vCPUs (AMD EPYC), summing to 34 s.", "PBEsol+U DFPT permittivity and Born charges with their ground state (12 atoms, 60 k-points, further k-points of its own for the field's response, spin-polarised): 13 s on 16 vCPUs (AMD EPYC).", "phono3py and FourPhonon, phonon Boltzmann transport with three-phonon scattering and randomly sampled four-phonon processes, after a fit of force constants to given forces (12 atoms, 810 three-phonon q-points): 6.7 min on 16 vCPUs (Intel Xeon).", "Together these used 10 vCPU-hours."]}}